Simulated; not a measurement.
{"formula": "Mg4SnGe", "space_group": "R-3m", "property": "lattice thermal conductivity", "of": {"temperature_K": 600}, "method": {"name": "the phonons' Boltzmann equation with three-phonon, four-phonon and isotope scattering, and wave-like tunnelling between branches, on forces from r²SCAN", "program": "The DFT code, phono3py 4.13 and FourPhonon 1.3, with our own scripts for the force constants", "known_error": "In our test of r²SCAN near 300 K on 44 crystals that are bonded in three dimensions, it lay typically 13% above single crystals' measured values and 50% above polycrystals', and one in ten was off by a factor of 2."}, "notes": ["Sn and Ge are ordered here on sites with like surroundings, over which a real sample may mix them at random. The conductivity is the ordered model's. Scattering by disorder is left out, so the disordered alloy's may be several times lower, above all where it mixes unlike masses.", "The conductivity is a mean over directions, for the perfect lattice as it is at 0 K, whether or not that survives to this temperature.", "The force constants were fitted to the forces in 124 randomly displaced supercells, without the long-range forces of Born charges, for which the crystal's gap in r²SCAN is too narrow.", "The strongest bonds set the cubic forces' share, which says little of a loosely held atom.", "The carriers' medians are weighted by the heat that each mode carries, and that of the free path needn't be the product of the other two. These medians follow whichever modes still carry the heat, so more scattering can raise them.", "Branches are counted from the lowest at each wavevector.", "The phonons' mesh has 2,025 wavevectors, and a listed mode's share of the heat is that of all its equivalent wavevectors together. The modes nearest Γ also stand for the longer waves that the mesh misses, so their shares, and those of the lowest frequencies, depend on the mesh.", "Tunnelling between branches is in the conductivity, and is left out of the shares of the heat and of the medians.", "An element's sites are numbered in the order in which the structure lists them.", "Wavevectors q are in the reciprocal axes of the conventional cell.", "The values leave out spin–orbit coupling.", "The remaining notes are on the crystal's structure and ground state.", "With spin–orbit coupling a gap in r²SCAN is usually too narrow, so it needn't be nearer the real one than the gap without."], "caution": "The crystal's structure or ground state is in some doubt; see the notes after the results.", "structure": {"cell": {"a": 4.647, "c": 22.73}, "sites": [["Mg", "6c", 0, 0, 0.1279], ["Mg", "6c", 0, 0, 0.3785], ["Sn", "3a", 0, 0, 0], ["Ge", "3b", 0, 0, 0.5]], "relaxed_in": "r²SCAN", "starting_structure": "a calculated one from the Alexandria database"}, "values": {"conductivity_W_per_m_K": 2.8, "conductivity_by_axis_W_per_m_K": {"a": 2.9, "b": 2.9, "c": 2.6}, "isotopically_pure_conductivity_W_per_m_K": 2.9, "conductivity_in_100_nm_grains_W_per_m_K": 2.3, "conductivity_by_axis_within_one_100_nm_grain_W_per_m_K": {"a": 2.4, "b": 2.4, "c": 2.0}, "frequency_below_which_heat_is_carried_in_100_nm_grains_cm-1": {"50%": 78, "90%": 210}, "percent_of_heat_by_the_lowest_three_branches_in_100_nm_grains": 62, "lattice_thermal_diffusivity_mm2_per_s": 1.7, "isochoric_heat_capacity_MJ_per_m3_K": 1.72, "heat_carriers": {"median_free_path_nm": 11, "median_speed_km_per_s": 2.6, "median_lifetime_ps": 4.2, "percent_of_heat_capacity_that_carries_half_the_heat": 2.0}, "frequency_below_which_heat_is_carried_cm-1": {"50%": 69, "90%": 203}, "percent_of_heat_by_frequency_cm-1": {"0 to 25": 13, "25 to 50": 22, "50 to 75": 21, "75 to 100": 18, "100 to 125": 8, "125 to 150": 3, "150 to 175": 2, "175 to 200": 4, "200 to 225": 6, "225 to 250": 3, "over 250": 3}, "percent_of_heat_by_branch": {"1": 21, "2": 24, "3": 24, "4": 6, "5": 7, "6": 1, "7 to 18": 17}, "modes_that_carry_the_most_heat": [{"branch": 3, "at": "q = (1/15, 0, 0)", "equivalent_wavevectors": 6, "frequency_cm-1": 30, "speed_km_per_s": 5.3, "lifetime_ps": 20, "percent_of_heat": 3.6}, {"branch": 2, "at": "q = (1/15, 0, 0)", "equivalent_wavevectors": 6, "frequency_cm-1": 19, "speed_km_per_s": 3.4, "lifetime_ps": 46, "percent_of_heat": 3.3}, {"branch": 3, "at": "q = (1/15, 0, 1/3)", "equivalent_wavevectors": 6, "frequency_cm-1": 40, "speed_km_per_s": 5.2, "lifetime_ps": 16, "percent_of_heat": 2.2}, {"branch": 1, "at": "q = (1/15, 0, 0)", "equivalent_wavevectors": 6, "frequency_cm-1": 18, "speed_km_per_s": 3.1, "lifetime_ps": 32, "percent_of_heat": 2.0}, {"branch": 3, "at": "q = (0, 0, 1/3)", "equivalent_wavevectors": 2, "frequency_cm-1": 27, "speed_km_per_s": 5.5, "lifetime_ps": 30, "percent_of_heat": 1.8}, {"branch": 3, "at": "q = (0, 1/15, 1/3)", "equivalent_wavevectors": 6, "frequency_cm-1": 40, "speed_km_per_s": 5.2, "lifetime_ps": 12, "percent_of_heat": 1.7}, {"branch": 3, "at": "q = (1/15, 1/15, 1/3)", "equivalent_wavevectors": 12, "frequency_cm-1": 56, "speed_km_per_s": 4.8, "lifetime_ps": 7.8, "percent_of_heat": 1.5}, {"branch": 1, "at": "q = (0, 1/15, 1/3)", "equivalent_wavevectors": 6, "frequency_cm-1": 23, "speed_km_per_s": 3.1, "lifetime_ps": 27, "percent_of_heat": 1.4}], "heat_capacity_weighted_anharmonic_linewidth_percent_of_frequency": 3.0, "cubic_forces_at_classical_thermal_displacements_percent_of_harmonic": 30, "four_phonon_percent_of_heat_carrying_phonons_scattering": 11, "tunnelling_percent_of_conductivity": 9}, "ground_state": {"method": "r²SCAN", "program": "dft", "energy_above_hull_meV_per_atom": 18, "magnetic_order": "none"}, "notes_on_the_results": {"notes": ["The conductivity would be 13% higher without four-phonon scattering, and 1% lower in the relaxation-time approximation.", "Our own correction for the longest sound waves, which phono3py's mesh samples poorly, gives 9% of the conductivity.", "The grains' walls are taken to scatter every phonon. The conductivity in grains includes 0.25 W/(m K) of tunnelling, which was calculated again with the walls' scattering added to the modes' widths. The values by axis within one grain include tunnelling.", "Tunnelling isn't calculated again for the mean values without four-phonon scattering and with one isotope of each element, but is held at 0.25 W/(m K).", "By the fitted force constants, the lowest optical mode at Γ is 74 cm⁻¹, moving the atoms mostly perpendicular to c, with 41% of its kinetic energy on Ge, 36% on Sn and 24% on Mg (17% on Mg1); and the lowest mode of the waves that double the cell, at q = (0, 0, 3/2), is 54 cm⁻¹, moving the atoms mostly perpendicular to c, with 77% of its kinetic energy on Sn and 23% on Mg (23% on Mg2). A mode can be low because its atoms are heavy, so these shares needn't show which atom is held most loosely.", "A separate calculation of its harmonic spectrum, by frozen waves, found no imaginary mode at its own wavevectors.", "The remaining notes are on the crystal's structure and ground state.", "In r²SCAN, a gap as narrow as this crystal's is often half the real one, or less."]}, "run_times": {"this_property": ["Drawing of randomly displaced supercells: 1 s on 4 vCPUs (AMD EPYC).", "r²SCAN single point, 110 runs: from 7 s (18 atoms, 54 k-points) to 39 s (30 atoms, 80 k-points) on 16 vCPUs, summing to 27 min.", "r²SCAN single point, 18 runs (18 atoms): from 16 s (3×3×3 k-mesh) to 43 s (36 k-points) on 4 vCPUs (Intel Xeon), summing to 7.5 min.", "phono3py and FourPhonon, phonon Boltzmann transport with three-phonon scattering and randomly sampled four-phonon processes, after a fit of force constants to given forces (6 atoms, 2,025 three-phonon q-points): 2.2 min on 16 vCPUs (AMD EPYC).", "Together these used 8.2 vCPU-hours."]}}